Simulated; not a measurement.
{"formula": "K2La2IrO7", "space_group": "R-3c", "property": "relaxed structure and formation energy", "method": {"name": "r²SCAN", "program": "dft", "known_error": "On oxides and halides in our tests, it missed measured formation enthalpies by 0.07 eV per atom and volumes by 1% on average. Its competing phases and elements may have used any of our builds. Put on one zero, their energies agreed within 0.13 meV per atom in nine of ten, but about one magnetic run in fifty ended in another state."}, "notes": ["A learned potential took the relaxation's first steps, and DFT finished it. No distortion of lower symmetry was looked for, except any that an order of spins or orbitals brings, so the crystal may be unstable against one.", "The values with spin–orbit coupling rest on a further run, with no atom moved and the spins started along c. All the others leave it out.", "The hull is built from a list of measured and predicted phases of these elements, in the same method. Most of those were relaxed by a learned potential and then loosely by DFT, which in a few left the potential's cell as it was.", "In our tests the cohesive energies of 22 transition metals missed by 0.4 eV per atom on average, and a compound carries its elements' errors in proportion.", "A label such as O1 counts that element's sites, in the structure's order.", "The formation energy is relative to bcc K, double hcp La, fcc Ir and O₂ molecules.", "Our list of phases has no other structure of this formula, so none was compared.", "Its gap is called direct or indirect in the zone of the magnetic cell, which is twice as large as the crystal's primitive cell and folds its bands.", "With spin–orbit coupling a gap in r²SCAN is usually too narrow, so it needn't be nearer the real one than the gap without.", "The magnetic orders were compared without spin–orbit coupling, which is strong on Ir, and can change which is lowest.", "r²SCAN can choose the wrong magnetic order, or give one to a crystal that really has none."], "caution": "Some of these results are doubtful; see the notes after them.", "values": {"formation_energy_eV_per_atom": -2.341, "energy_above_hull_meV_per_atom": 0, "cohesive_energy_eV_per_atom": 5.39, "band_gap_eV": 1.06, "gap_is_direct": true, "least_direct_gap_eV": 1.06, "density_g_per_cm3": 6.03, "volume_Å3_per_atom": 15.15, "magnetic_order": "antiferromagnetic", "kind_of_order_is_decided_in_this_method": true, "net_moment_μB_per_formula_unit": 0.0, "formation_energy_with_spin_orbit_eV_per_atom": -2.348, "band_gap_with_spin_orbit_eV": 0.9, "dimensions_of_bonding": 3, "is_polar": false, "nearest_neighbours_Å": {"Ir–O": 1.93, "La–O": 2.25, "K–O": 2.68}, "neighbours": {"K": "9 O (3 at 2.68, 3 at 2.81 and 3 at 3.30 Å) and 3 K at 3.31 Å", "La": "7 O (1 at 2.25, 3 at 2.48 and 3 at 2.68 Å) [3 more O at 3.24 Å]", "Ir": "6 O at 1.93 Å [IrO₆ octahedron]", "O1": "2 La at 2.25 Å (180° apart) and 6 K at 3.30 Å", "O2": "1 Ir at 1.93 Å, 2 La at 2.48 and 2.68 Å and 2 K at 2.68 and 2.81 Å"}, "shortest_distances_of_other_pairs_Å": {"K–Ir": 3.35, "La–Ir": 3.44, "La–La": 3.82, "K–La": 3.92}, "lowest_mixture_of_other_formulas": [{"formula": "La6IrO12", "space_group": "R-3", "share_of_atoms": 0.528, "formation_energy_eV_per_atom": -3.132, "structure_is_from": "Alexandria"}, {"formula": "K3IrO5", "space_group": "C2/m", "share_of_atoms": 0.25, "formation_energy_eV_per_atom": -1.322, "structure_is_from": "our own calculations"}, {"formula": "K3IrO4", "space_group": "I4/mmm", "share_of_atoms": 0.222, "formation_energy_eV_per_atom": -1.39, "structure_is_from": "Alexandria"}], "energy_above_that_mixture_meV_per_atom": -49}, "structure": {"cell": {"a": 5.718, "c": 38.526}, "sites": [["K", "12c", 0, 0, 0.087], ["La", "12c", 0, 0, 0.1915], ["Ir", "6b", 0, 0, 0], ["O", "6a", 0, 0, 0.25], ["O", "36f", 0.0159, 0.4417, 0.1941]], "relaxed_in": "r²SCAN", "before_relaxation": {"source": "a guess, made by putting other elements into another crystal's structure, and relaxing or resizing it with learned potentials", "space_group": "R-3c", "cell": {"a": 5.66, "c": 38.63}, "sites": [["K", "12c", 0, 0, 0.0866], ["La", "12c", 0, 0, 0.1915], ["Ir", "6b", 0, 0, 0], ["O", "6a", 0, 0, 0.25], ["O", "36f", 0.0122, 0.4456, 0.1941]]}}, "notes_on_the_results": {"notes": ["Through its 7 O, La shares edges with 3 La and 3 Ir, and a corner with 1 La. Through its 6 O, Ir shares edges with 6 La. That count leaves out K.", "The relaxed crystal is itself among the listed phases, one built by analogy with a form of K₂Nd₂IrO₇.", "Its band edges weren't searched for again with spin–orbit coupling, so its gap with that may be too wide.", "Without a U, the gap in r²SCAN of a compound with moments on an open d shell can be several times too narrow."]}, "run_times": {"relaxation_and_ground_state": ["The learned potential PET-MAD, first guess at the structure, which DFT may not use (24 atoms): 13 s on 4 vCPUs (AMD EPYC).", "r²SCAN single point, 4 runs (24 atoms): from 11 s (49 k-points, spin-polarised, light settings) to 42 s (32 k-points, spin-polarised) on 4 vCPUs, summing to 1.7 min.", "r²SCAN single point, 11 runs (spin-polarised): from 8 s (24 atoms, 49 k-points, light settings) to 44 s (48 atoms, 64 k-points, light settings) on 16 vCPUs, summing to 3.2 min.", "r²SCAN relaxation (24 atoms, 50 k-points, spin-polarised, 6 steps): 15 s on 16 vCPUs (AMD EPYC).", "r²SCAN single point with band energies, 3 runs (48 atoms, spin-polarised): from 23 s (12 k-points, bands at 11 k-points) to 58 s (72 k-points, bands at 43 k-points) on 16 vCPUs (AMD EPYC), summing to 2.1 min.", "r²SCAN+SOC single point with band energies (48 atoms, 12 k-points, bands at 11 k-points): 63 s on 16 vCPUs (AMD EPYC).", "Together these used 1.9 vCPU-hours."]}}